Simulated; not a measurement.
{"material": "ZrO2 with Y on 3.12% of the cation sites and Cl on 1.56% of the anion sites, stress-free", "wanted": "its permittivity, stiffness and piezoelectric constants", "series": ["ZrO2 with 1 Y on cation sites and 1 X on anion sites, in a cell of 32 formula units, stress-free: the element X changes", "Fluorite oxides with 1 Y on cation sites and 1 Cl on anion sites, in a cell of 32 formula units, stress-free: the host changes", "ZrO2 with 1 X on cation sites and 1 Cl on anion sites, in a cell of 32 formula units, stress-free: the element X changes", "ZrO2 with n Y on cation sites and n Cl on anion sites, in a cell of 32 formula units, stress-free: the number n changes"], "method": "Plane-wave PAW DFT in our DFT code, at 0 K, in a neutral periodic cell of 32 formula units, Zr31YO63Cl, with a smooth cutoff centred at 570 eV (510 in HSE06). Structures were searched with the learned potential PET-MAD, and relaxed on the forces of r²SCAN+rVV10. The cations are in one fixed quasi-random arrangement. Vacancies and guest anions are on the lowest sites that a search of each stress-free phase found. The search for the tetragonal phase leans against forms in which Hf and Zr lose their eighth bond, so such a form can lie lower. The cell's edges are relaxed and its angles held, but for the monoclinic one. Values in r²SCAN, PBEsol, LDA and HSE06 are each relaxed again in that functional, on its own lattice. Gaps are between the last filled and the first empty level on four k-points that include Γ, after a search for lower electronic states. Optical permittivities and Born charges are by perturbation theory, on k-points that our DFT code refines. The ions' harmonic response, the stiffness and the Berry phases are by finite differences on the k-point (¼, ¼, ¼), and in HSE06 on those four points.", "definitions": "Permittivities are relative and at fixed strain, stiffnesses are at fixed field, and piezoelectric constants are the proper ones. All are those of one domain, with no part from moving walls, hopping defects or a change of phase. Axes 1, 2 and 3 are x, y and z, which lie along or near each cell's a, b and c. In the polar phase a is the long axis, and c points along the polarisation as counted from the fluorite structure. The tetragonal phase has a cell like the fluorite's, and its fourfold axis is that of its largest shift, which is usually a. d33f is along c, with the plane across it clamped. A mean is a third of the trace. The effective polar frequency is that at which one vibration with all the Born charges' strength would give the ions' part of the permittivity. The shifts are means along axis 3, for a field or a strain along it, and linearity is tested only there. Coordinations are Hoppe's effective ones.", "known_errors": ["Mean errors of r²SCAN+rVV10 against measurements at room temperature, with marks that were set beforehand: monoclinic and polar fluorites' static permittivity, 17% on 4 values (mark 25%); bulk yttria-stabilised zirconia's static permittivity, 21% on 4 values (mark 20%) and 44% on 1 change with doping, which misses; doped tetragonal and cubic films' static permittivity, 41% on 6 values (mark 25%), which misses; yttria-stabilised zirconia's optical permittivity, 9% on 1 value (mark 10%).", "For HfO2 and its alloys alone, the sizes were off by these amounts: static permittivity −31 to +145% (8 values).", "For ZrO2 and its alloys alone, the sizes were off by these amounts: static permittivity −11 to +27% (6 values); optical permittivity +9% (1 value).", "Laboratories differ by up to about half on these permittivities. Stiffnesses, piezoelectric constants, strained films and uncompensated vacancies weren't checked against measurements.", "Against denser k-meshes, in one or two doped cells, the semilocal permittivities, stiffnesses and e33 moved by 0.2% at most, and the shears' e by under 2%, but the one k-point splits tetragonal HfO2's two equal principal values by up to 6%.", "In 16 polar cells VASP, along our DFT code's patterns of shifts, differed on average by 2.9% in the ions' part of ε33, 3.7% in e33 and 0.6% in C33.", "In 3 doped hafnias, the standard deviation between two or three quasi-random arrangements was 0 to 2% in the monoclinic phase's mean static permittivity, 1 to 5% in the polar one's, 18 to 39% in the tetragonal one's and 7 to 43% in e33.", "In 5 doped zirconias, the standard deviation between two or three quasi-random arrangements was 0 to 1% in the monoclinic phase's mean static permittivity, 1 to 10% in the polar one's, 2 to 7% in the tetragonal one's and 3 to 32% in e33."], "doubts": ["Some of these results are doubtful; see the notes after them."], "phases": {"polar orthorhombic (Pca2₁)": {"mean_static_permittivity": {"r²SCAN+rVV10": 25.1, "r²SCAN": 26.0, "PBEsol": 26.5, "LDA": 24.6, "HSE06": 25.0}, "static_permittivity_11_22_33": {"r²SCAN+rVV10": [21.6, 26.9, 26.9], "r²SCAN": [22.1, 28.1, 27.9], "PBEsol": [22.8, 28.9, 27.7], "LDA": [21.4, 26.7, 25.6], "HSE06": [21.3, 27.0, 26.9]}, "mean_optical_permittivity": {"r²SCAN+rVV10": 5.06, "r²SCAN": 5.03, "PBEsol": 5.52, "LDA": 5.5, "HSE06": 4.68}, "e33_C_per_m2": {"r²SCAN+rVV10": -1.69, "r²SCAN": -1.54, "PBEsol": -1.59, "LDA": -1.8, "HSE06": -1.5}, "e31_C_per_m2": {"r²SCAN+rVV10": -1.71, "r²SCAN": -2.0, "PBEsol": -1.61, "LDA": -1.25, "HSE06": -2.12}, "e32_C_per_m2": {"r²SCAN+rVV10": -1.9, "r²SCAN": -1.92, "PBEsol": -1.8, "LDA": -1.71, "HSE06": -1.84}, "e15_C_per_m2": {"r²SCAN+rVV10": -0.28, "r²SCAN": -0.33, "PBEsol": -0.28, "LDA": -0.2, "HSE06": -0.37}, "e24_C_per_m2": {"r²SCAN+rVV10": 0.68, "r²SCAN": 0.68, "PBEsol": 0.73, "LDA": 0.72, "HSE06": 0.59}, "d33_pm_per_V": {"r²SCAN+rVV10": -2.9, "r²SCAN": -2.2, "PBEsol": -2.8, "LDA": -3.7, "HSE06": -2.0}, "d31_pm_per_V": {"r²SCAN+rVV10": -2.6, "r²SCAN": -4.1, "PBEsol": -2.5, "LDA": -0.8, "HSE06": -4.8}, "d32_pm_per_V": {"r²SCAN+rVV10": -3.2, "r²SCAN": -3.1, "PBEsol": -3.1, "LDA": -2.9, "HSE06": -2.6}, "d15_pm_per_V": {"r²SCAN+rVV10": -3.2, "r²SCAN": -4.2, "PBEsol": -3.4, "LDA": -2.2, "HSE06": -4.7}, "d24_pm_per_V": {"r²SCAN+rVV10": 8.0, "r²SCAN": 8.2, "PBEsol": 9.2, "LDA": 8.5, "HSE06": 6.8}, "d33f_pm_per_V": {"r²SCAN+rVV10": -4.73, "r²SCAN": -4.27, "PBEsol": -4.61, "LDA": -5.06, "HSE06": -3.98}, "C11_C22_C33_GPa": {"r²SCAN+rVV10": [363, 370, 357], "r²SCAN": [340, 368, 362], "PBEsol": [353, 358, 347], "LDA": [390, 376, 356], "HSE06": [334, 383, 377]}, "C23_C13_C12_GPa": {"r²SCAN+rVV10": [120, 103, 142], "r²SCAN": [119, 95, 130], "PBEsol": [120, 105, 141], "LDA": [127, 121, 162], "HSE06": [123, 91, 127]}, "C44_C55_C66_GPa": {"r²SCAN+rVV10": [85, 86, 120], "r²SCAN": [83, 80, 115], "PBEsol": [79, 81, 115], "LDA": [85, 91, 125], "HSE06": [87, 78, 116]}, "Hill_bulk_and_shear_moduli_GPa": {"r²SCAN+rVV10": [202, 105], "r²SCAN": [195, 102], "PBEsol": [198, 100], "LDA": [215, 106], "HSE06": [197, 104]}, "gap_eV": {"r²SCAN+rVV10": 4.26, "r²SCAN": 4.26, "PBEsol": 3.73, "LDA": 3.75, "HSE06": 5.4}, "lattice_constants_A": {"r²SCAN+rVV10": [5.294, 5.087, 5.102], "r²SCAN": [5.31, 5.099, 5.117], "PBEsol": [5.279, 5.076, 5.089], "LDA": [5.236, 5.041, 5.048], "HSE06": [5.293, 5.084, 5.104]}, "what_explains_them_in_r²SCAN+rVV10": {"volume_per_cation_site_A3": 34.35, "density_g_per_cm3": 5.982, "by_element": {"Y": {"coordination": 6.9, "bond_A": 2.29, "bader_charge_e": 2.26, "mean_born_charge_e": 4.04, "shift_against_O_pm_per_MV_per_cm": 0.81, "shift_against_O_pm_per_percent_of_strain": -1.24}, "Zr": {"coordination": 6.7, "bond_A": 2.149, "bader_charge_e": 2.68, "mean_born_charge_e": 5.36, "shift_against_O_pm_per_MV_per_cm": 0.9, "shift_against_O_pm_per_percent_of_strain": -1.21}, "O": {"coordination": 3.4, "bond_A": 2.15, "bader_charge_e": -1.35, "mean_born_charge_e": -2.68}, "Cl": {"coordination": 3.1, "bond_A": 2.484, "bader_charge_e": -0.69, "mean_born_charge_e": -1.16, "shift_against_O_pm_per_MV_per_cm": -0.41, "shift_against_O_pm_per_percent_of_strain": 1.58}}, "largest_shear_stress_that_the_held_shape_leaves_GPa": 1.4, "anions'_mean_polar_shift_A": 0.296, "vacancies'_and_guest_anions'_sites": [{"what": "Cl", "bonded_sites": ["Zr", "Zr", "Zr"], "nearest_dopant_A": 3.4}], "effective_polar_frequency_per_cm": 301, "ions'_part_of_the_permittivity_33": {"linear": 21.9, "between fields of ±1 MV/cm": 21.9}, "with_the_ions_clamped": {"e33_C_per_m2": 0.63, "C33_GPa": 411}, "ions'_part_of_e33_C_per_m2": {"linear": -2.32, "between strains of ±0.5%": -2.32}}}, "tetragonal (P4₂/nmc)": {"mean_static_permittivity": {"r²SCAN+rVV10": 49.6, "r²SCAN": 46.0, "PBEsol": 53.0, "LDA": 44.9, "HSE06": 40.8}, "static_permittivity's_principal_values": {"r²SCAN+rVV10": [19.3, 61.8, 67.7], "r²SCAN": [19.5, 44.5, 74.1], "PBEsol": [20.8, 67.4, 70.8], "LDA": [20.9, 52.8, 60.9], "HSE06": [19.4, 37.9, 64.9]}, "mean_optical_permittivity": {"r²SCAN+rVV10": 5.05, "r²SCAN": 4.97, "PBEsol": 5.52, "LDA": 5.54, "HSE06": 4.63}, "gap_eV": {"r²SCAN+rVV10": 4.45, "r²SCAN": 4.51, "PBEsol": 3.91, "LDA": 3.89, "HSE06": 5.69}, "lattice_constants_A": {"r²SCAN+rVV10": [5.248, 5.118, 5.116], "r²SCAN": [5.291, 5.143, 5.133], "PBEsol": [5.227, 5.106, 5.104], "LDA": [5.156, 5.067, 5.064], "HSE06": [5.279, 5.132, 5.12]}, "share_of_Hf_and_Zr_with_eight_bonds_of_those_that_vacancies_allow": {"r²SCAN+rVV10": 0.71, "r²SCAN": 0.52, "PBEsol": 0.71, "LDA": 0.87, "HSE06": 0.45}, "no_value": {"r²SCAN+rVV10": "It's unstable against some strain, so nothing that rests on its stiffness is given."}, "what_explains_them_in_r²SCAN+rVV10": {"volume_per_cation_site_A3": 34.36, "density_g_per_cm3": 5.981, "by_element": {"Y": {"coordination": 7.6, "bond_A": 2.309, "bader_charge_e": 2.26, "mean_born_charge_e": 4.01, "shift_against_O_pm_per_MV_per_cm": 3.5}, "Zr": {"coordination": 6.4, "bond_A": 2.145, "bader_charge_e": 2.69, "mean_born_charge_e": 5.4, "shift_against_O_pm_per_MV_per_cm": 2.58}, "O": {"coordination": 3.2, "bond_A": 2.149, "bader_charge_e": -1.35, "mean_born_charge_e": -2.7}, "Cl": {"coordination": 3.5, "bond_A": 2.531, "bader_charge_e": -0.7, "mean_born_charge_e": -1.22, "shift_against_O_pm_per_MV_per_cm": -1.08}}, "largest_shear_stress_that_the_held_shape_leaves_GPa": 1.1, "anions'_mean_tetragonal_shift_along_a_b_c_A": [0.29, 0.01, 0.01], "vacancies'_and_guest_anions'_sites": [{"what": "Cl", "bonded_sites": ["Zr", "Zr", "Zr", "Zr"], "nearest_dopant_A": 6.5}], "effective_polar_frequency_per_cm": 203, "ions'_part_of_the_permittivity_33": {"linear": 57.8, "between fields of ±1 MV/cm": 61.3}}}, "monoclinic (P2₁/c)": {"mean_static_permittivity": {"r²SCAN+rVV10": 20.1, "r²SCAN": 20.5, "PBEsol": 21.0, "LDA": 19.8, "HSE06": 19.7}, "static_permittivity's_principal_values": {"r²SCAN+rVV10": [16.6, 20.9, 22.8], "r²SCAN": [17.0, 21.3, 23.3], "PBEsol": [17.3, 21.7, 24.0], "LDA": [16.3, 20.4, 22.6], "HSE06": [16.6, 20.3, 22.1]}, "mean_optical_permittivity": {"r²SCAN+rVV10": 4.91, "r²SCAN": 4.87, "PBEsol": 5.32, "LDA": 5.32, "HSE06": 4.53}, "Hill_bulk_and_shear_moduli_GPa": {"r²SCAN+rVV10": [168, 94]}, "gap_eV": {"r²SCAN+rVV10": 4.19, "r²SCAN": 4.14, "PBEsol": 3.6, "LDA": 3.64, "HSE06": 5.24}, "lattice_constants_A": {"r²SCAN+rVV10": [5.273, 5.145, 5.268], "r²SCAN": [5.31, 5.17, 5.268], "PBEsol": [5.278, 5.144, 5.249], "LDA": [5.224, 5.101, 5.216], "HSE06": [5.307, 5.168, 5.241]}, "what_explains_them_in_r²SCAN+rVV10": {"angles_deg": [90.0, 90.0, 99.0], "volume_per_cation_site_A3": 35.3, "density_g_per_cm3": 5.822, "by_element": {"Y": {"coordination": 6.1, "bond_A": 2.258, "bader_charge_e": 2.23, "mean_born_charge_e": 3.99, "shift_against_O_pm_per_MV_per_cm": 0.54}, "Zr": {"coordination": 6.7, "bond_A": 2.147, "bader_charge_e": 2.68, "mean_born_charge_e": 5.29, "shift_against_O_pm_per_MV_per_cm": 0.58}, "O": {"coordination": 3.4, "bond_A": 2.148, "bader_charge_e": -1.34, "mean_born_charge_e": -2.65}, "Cl": {"coordination": 3.3, "bond_A": 2.54, "bader_charge_e": -0.71, "mean_born_charge_e": -1.2, "shift_against_O_pm_per_MV_per_cm": 0.16}}, "largest_shear_stress_that_the_held_shape_leaves_GPa": 1.1, "vacancies'_and_guest_anions'_sites": [{"what": "Cl", "bonded_sites": ["Y", "Zr", "Zr"], "nearest_dopant_A": 2.1}], "effective_polar_frequency_per_cm": 341, "ions'_part_of_the_permittivity_33": {"linear": 15.9, "between fields of ±1 MV/cm": 15.9}}}}, "changes": {"from": "ZrO2, stress-free", "the polar phase's mean static permittivity": {"r²SCAN+rVV10": 0.1, "r²SCAN": 0.2, "PBEsol": 0.1, "LDA": 0.1, "HSE06": 0.2, "methods_agree_on_the_sign": "too close to tell"}, "the polar phase's e33, in C/m²": {"r²SCAN+rVV10": -0.03, "r²SCAN": -0.06, "PBEsol": -0.03, "LDA": -0.02, "HSE06": -0.09, "methods_agree_on_the_sign": "yes"}, "the polar phase's d33 with its plane clamped, in pm/V": {"r²SCAN+rVV10": -0.3, "r²SCAN": -0.37, "PBEsol": -0.32, "LDA": -0.3, "HSE06": -0.42, "methods_agree_on_the_sign": "yes"}, "the tetragonal phase's mean static permittivity": {"r²SCAN+rVV10": 0.9, "r²SCAN": -10.8, "PBEsol": 1.5, "LDA": 4.7, "HSE06": -11.5, "methods_agree_on_the_sign": "no"}, "the monoclinic phase's mean static permittivity": {"r²SCAN+rVV10": 0.3, "r²SCAN": 0.4, "PBEsol": 0.4, "LDA": 0.3, "HSE06": 0.5, "methods_agree_on_the_sign": "yes"}}, "r²SCAN+rVV10_structure_of_the_polar_phase": {"cell_A": [[10.589, 0.0, 0.0], [0.0, 10.175, 0.0], [0.0, 0.0, 10.203]], "fractional_positions": {"Y": "0.9853 0.9970 0.0028", "Zr": "0.9868 0.9797 0.5200; 0.0178 0.7568 0.7573; 0.0128 0.7612 0.2515; 0.9849 0.4974 0.9921; 0.9838 0.4927 0.5025; 0.0160 0.2564 0.7479; 0.0312 0.2962 0.2390; 0.7639 0.9886 0.7511; 0.7451 0.9787 0.2441; 0.7347 0.7562 0.9979; 0.7330 0.7550 0.4997; 0.7637 0.4881 0.7487; 0.7657 0.4925 0.2480; 0.7340 0.2568 0.9986; 0.7365 0.2547 0.4978; 0.4817 0.9923 0.9981; 0.4829 0.9905 0.5008; 0.5155 0.7564 0.7496; 0.5101 0.7553 0.2468; 0.4849 0.4908 0.9980; 0.4869 0.4871 0.5025; 0.5158 0.2564 0.7492; 0.5164 0.2585 0.2494; 0.2659 0.9890 0.7533; 0.2653 0.9946 0.2521; 0.2338 0.7605 0.0038; 0.2350 0.7562 0.5000; 0.2647 0.4900 0.7486; 0.2739 0.4982 0.2534; 0.2357 0.2596 0.9983; 0.2362 0.2565 0.4987", "O": "0.8645 0.8517 0.8743; 0.8821 0.8473 0.6305; 0.8620 0.8592 0.3807; 0.8706 0.8469 0.1320; 0.9321 0.5869 0.8142; 0.8150 0.5865 0.5660; 0.9353 0.5897 0.3180; 0.8142 0.5876 0.0638; 0.8649 0.3537 0.8721; 0.8841 0.3537 0.6223; 0.8716 0.3551 0.3715; 0.8871 0.3640 0.1209; 0.9315 0.0874 0.8020; 0.8167 0.0849 0.5630; 0.8014 0.0892 0.0683; 0.6150 0.8922 0.8726; 0.6337 0.8922 0.6218; 0.6090 0.8881 0.3722; 0.6246 0.8900 0.1195; 0.6825 0.6563 0.8173; 0.5664 0.6566 0.5702; 0.6844 0.6605 0.3162; 0.5668 0.6565 0.0698; 0.6146 0.3923 0.8729; 0.6348 0.3899 0.6235; 0.6197 0.3925 0.3740; 0.6357 0.3915 0.1243; 0.6815 0.1578 0.8185; 0.5673 0.1578 0.5689; 0.6846 0.1551 0.3195; 0.5608 0.1604 0.0689; 0.3672 0.8539 0.8755; 0.3836 0.8545 0.6249; 0.3630 0.8569 0.3748; 0.3827 0.8594 0.1256; 0.4326 0.5895 0.8189; 0.3169 0.5875 0.5684; 0.4369 0.5905 0.3248; 0.3221 0.5962 0.0744; 0.3660 0.3570 0.8724; 0.3848 0.3536 0.6241; 0.3714 0.3559 0.3752; 0.3852 0.3584 0.1246; 0.4321 0.0893 0.8186; 0.3160 0.0880 0.5686; 0.4351 0.0897 0.3195; 0.3134 0.0892 0.0681; 0.1230 0.8892 0.8750; 0.1342 0.8892 0.6305; 0.1140 0.8928 0.3838; 0.1367 0.8913 0.1337; 0.1820 0.6532 0.8249; 0.0672 0.6583 0.5721; 0.1852 0.6641 0.3175; 0.0615 0.6663 0.0659; 0.1159 0.3926 0.8721; 0.1340 0.3901 0.6230; 0.1261 0.4077 0.3766; 0.1403 0.4142 0.1209; 0.1829 0.1571 0.8201; 0.0683 0.1558 0.5666; 0.1891 0.1713 0.3147; 0.0698 0.1843 0.0677", "Cl": "0.9510 0.0814 0.2950"}}, "notes_on_the_results": {"doubts": ["In r²SCAN+rVV10, r²SCAN, PBEsol and HSE06 the tetragonal cell has distorted with the cell's own period, and only 45 to 71% of the Hf and Zr that could have eight bonds keep them. That can halve its permittivity. The other methods are in a less distorted form.", "In r²SCAN+rVV10 the tetragonal cell would deform if it were wholly free, so its permittivity is only that of a held cell. The other methods weren't tested for that."]}, "run_times": ["one phase's search with PET-MAD, and its r²SCAN+rVV10 relaxations in our DFT code, 6 runs (96 atoms): 359 to 1,311 s each on 8 vCPUs (AMD EPYC, Intel Xeon).", "r²SCAN+rVV10 relaxations and responses to fields and strains, for 3 phases, in our DFT code (96 atoms): 4,210 s on 16 vCPUs (AMD EPYC 9755).", "the phases relaxed again in r²SCAN, in our DFT code, with steps from PET-MAD (96 atoms): 364 s on 8 vCPUs (Intel Xeon).", "r²SCAN relaxations and responses to fields and strains, for 3 phases, in our DFT code (96 atoms): 1,048 s on 16 vCPUs (AMD EPYC).", "the phases relaxed again in PBEsol, in our DFT code, with steps from PET-MAD (96 atoms): 318 s on 8 vCPUs (Intel Xeon).", "PBEsol relaxations and responses to fields and strains, for 3 phases, in our DFT code (96 atoms): 1,082 s on 16 vCPUs (AMD EPYC).", "the phases relaxed again in LDA, in our DFT code, with steps from PET-MAD (96 atoms): 182 s on 8 vCPUs (Intel Xeon).", "LDA relaxations and responses to fields and strains, for 3 phases, in our DFT code (96 atoms): 894 s on 16 vCPUs (AMD EPYC).", "HSE06 relaxations and responses to fields and strains, for 3 phases, in our DFT code (96 atoms): 425 s on one H100."]}